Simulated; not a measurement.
{"formula": "LaGa3Ge", "space_group": "Cmcm", "property": "orbital make-up of the electronic states", "method": {"name": "r²SCAN, with Löwdin's projections of the states", "program": "our DFT code", "known_error": "In our tests on 61 crystals, our DFT code and VASP agreed within 0.05 eV on a centre and 1 point on a share nine times in ten, but another choice of orbitals often changes a share by 10 to 60% of itself, and typically moves a centre by 0.1 eV, or by 0.3 for an early metal's d and 0.7 for a metal's p."}, "notes": ["Our DFT code projects the states on free atoms' orbitals, made orthogonal by Löwdin's method, and our own script averages over energy, so counts and shares are approximate.", "A shell's centre is the mean energy of the middle 80% of its filled states, over all its element's atoms, and its marks are the means around their 10% and 90% points. Its count includes its share of the bonds, so a formally empty shell has one too.", "Energies are from the Fermi level, and states are counted down to −12 eV, or −17 for La 5d, Ga 4s, Ga 4p, Ge 4s and Ge 4p. A shell may have gaps between its marks, so its centre is a mean and needn't be a level. Weight in a distant band can pull a mark far out, and the centre too.", "Densities of states are of both spins, and are converged to about 5%, except beside narrow peaks and in dips. Those at the Fermi level are averaged over about 0.1 eV, so beside a steep edge they take in its tail.", "The rest of the states lies in shells that aren't named, such as most elements' outer s, or in no orbital, as between the atoms. Most metals' empty p shells aren't projected on, so their neighbours' counts and shares take in part of that weight.", "The d shell of La is wide enough to take in part of the neighbours' states, so its weight in the filled states and at the Fermi level can be too high.", "The f shell of La is empty in the free atom, so its count is mixed in from other states, and its weight in the filled states and at the Fermi level depends much on the projection."], "structure": {"cell": {"a": 6.688, "b": 9.604, "c": 6.519}, "sites": [["La", "4c", 0, 0.2337, 0.25], ["Ga", "4c", 0, 0.6306, 0.25], ["Ga", "8e", 0.2677, 0, 0], ["Ge", "4c", 0, 0.889, 0.25]], "relaxed_in": "r²SCAN", "starting_structure": "a calculated one from the Alexandria database"}, "values": {"filled_shells": {"La 5d": {"electrons_per_atom": 2.0, "centre_eV": -2.96, "lower_mark_eV": -8.3, "upper_mark_eV": -0.4}, "La 4f": {"electrons_per_atom": 0.2, "centre_eV": -1.49, "lower_mark_eV": -4.9, "upper_mark_eV": -0.2}, "Ga 4s": {"electrons_per_atom": 1.1, "centre_eV": -6.68, "lower_mark_eV": -10.5, "upper_mark_eV": -1.8}, "Ga 4p": {"electrons_per_atom": 2.0, "centre_eV": -3.89, "lower_mark_eV": -9.3, "upper_mark_eV": -0.9}, "Ge 4s": {"electrons_per_atom": 1.3, "centre_eV": -8.98, "lower_mark_eV": -11.2, "upper_mark_eV": -3.2}, "Ge 4p": {"electrons_per_atom": 2.7, "centre_eV": -3.75, "lower_mark_eV": -7.5, "upper_mark_eV": -1.2}}, "states_at_the_fermi_level_per_eV_per_atom": 0.36, "mean_states_per_eV_per_atom_in_ranges_from_the_fermi_level": {"−1.5 to 0 eV": 0.32, "−0.3 to 0 eV": 0.39, "0 to 0.3 eV": 0.36, "0 to 1.5 eV": 0.76}, "shares_at_the_fermi_level_percent": {"Ga 4p": 36, "La 5d": 28, "Ge 4p": 10, "Ga 4s": 10, "La 4f": 7, "Ge 4s": 4, "the rest": 4}, "states_at_the_fermi_level_per_eV_per_atom_of_its_element": {"La 5d": 0.49, "La 4f": 0.13, "Ga 4s": 0.058, "Ga 4p": 0.21, "Ge 4s": 0.079, "Ge 4p": 0.18}}, "ground_state": {"method": "r²SCAN", "program": "our DFT code", "energy_above_hull_meV_per_atom": 84, "magnetic_order": "none"}, "notes_on_the_results": {"notes": ["Within 1.5 eV of the Fermi level the density of states, per eV and atom and averaged over about 0.1 eV, is highest (2.20) at the upper end of that range. Within 1.5 eV of the Fermi level it is lowest (0.23) at −1.25 eV."]}, "run_times": {"this_property": ["Our DFT code, r²SCAN single point with density of states (10 atoms, 294 k-points, 1,440-point k-mesh for the density of states): 59 s on 16 vCPUs (Intel Xeon)."]}}